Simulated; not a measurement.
{"formula": "Ba2FeSnO6", "space_group": "Fm-3m", "property": "magnetic ordering temperature, exchange couplings and magnons", "method": {"name": "r²SCAN linear response, with a classical Monte Carlo", "program": "The DFT code and UppASD 6.0.2"}, "notes": ["The spins are turned slightly, with all the electrons free to relax, and the energy is mapped on E = −Σ J e·e over pairs of unit vectors, so a positive J favours parallel spins.", "The response leaves out the U with which the crystal was relaxed.", "The Curie–Weiss temperature is much rougher than an ordering temperature, and can have the wrong sign where couplings compete.", "A coupling's neighbours are the number of such pairs that an atom of its first site has, on average.", "The values leave out spin–orbit coupling.", "The remaining notes are on the crystal's structure and ground state.", "r²SCAN+U can choose the wrong magnetic order, or give one to a crystal that really has none."], "caution": "Some of these results are doubtful; see the notes after them.", "values": {"curie_temperature_K": 319, "mean_field_temperature_K": 426, "curie_weiss_temperature_K": 426, "model_keeps_the_order": true, "magnon_bandwidth_meV": 83, "spin_wave_stiffness_meV_Å2": 240, "exchange_stiffness_pJ_per_m": 2.9, "mean_spins_with_what_they_induce_μB": {"Fe": 4.0}, "chief_couplings": [{"pair": "Fe–Fe", "distance_Å": 5.73, "neighbours": 12, "J_meV": 10.8}, {"pair": "Fe–Fe", "distance_Å": 8.1, "neighbours": 6, "J_meV": -2.4}, {"pair": "Fe–Fe", "distance_Å": 9.93, "neighbours": 24, "J_meV": -0.21}]}, "structure": {"cell": {"a": 8.105}, "sites": [["Ba", "8c", 0.25, 0.25, 0.25], ["Fe", "4a", 0, 0, 0], ["Sn", "4b", 0.5, 0.5, 0.5], ["O", "24e", 0.2445, 0, 0]], "relaxed_in": "r²SCAN+U (U = 2.5 eV on Fe)", "starting_structure": "a calculated one from the Alexandria database"}, "ground_state": {"method": "r²SCAN+U", "program": "dft", "energy_above_hull_meV_per_atom": 57, "magnetic_order": "ferromagnetic"}, "notes_on_the_results": {"notes": ["An oxide or a halide without a gap is often a false metal, whose couplings can be far from the real crystal's.", "In this calculation it is a metal.", "All of one atom's couplings add up to: Fe +110 meV. The model fades them out between 12 and 24 Å, and each sum is of the faded ones, though the chief couplings are given whole.", "In the model this order is stable against every small turn, so no spiral, canting or other order lies lower.", "The magnons are from linear spin-wave theory without anisotropy. The higher magnons would be broadened by the electrons' spin flips.", "The response is on a k-mesh of 729 points, with a smearing of 0.1 eV.", "A metal's distant couplings converge slowly. In our test on 142 metals of up to 16 atoms, by the force theorem, a k-mesh 1.5 times as fine, with the couplings faded out by 36 Å, changed the mean-field temperature by a median 1%. It changed those stiffnesses and magnon speeds that we would give as values by a median 3%, and one in ten by over 14%, and it reversed the order's stability against small turns in 9 of the metals.", "The remaining notes are on the crystal's structure and ground state.", "The Fe ions lie on a symmetry axis and, by a rough count from the net moment, may have their d level partly filled. Uniform strains that split it led to no clearly lower state, but no run started from a Jahn–Teller distortion that alternates from ion to ion. So r²SCAN+U could have missed a gap that needs such a distortion, or an order of the orbitals or charges.", "The crystal comes out as a metal with its U, which suits insulators: a U favours moments, and an order of charges or orbitals that would open a gap can be missed."]}, "run_times": {"this_property": ["r²SCAN single point (10 atoms, 5×5×5 k-mesh, spin-polarised, light settings): 9 s on 4 vCPUs (AMD EPYC).", "r²SCAN single point with exchange couplings (10 atoms, 9×9×9 k-mesh, spin-polarised): 3.3 min on 4 vCPUs (Intel Xeon).", "UppASD, classical Heisenberg Monte Carlo temperature scan with the model's ground state and spin waves (1 spin and 214 couplings per cell, supercells of some thousands of spins): 4.5 min on 2 vCPUs (AMD EPYC).", "Together these used 23 vCPU-minutes."]}}